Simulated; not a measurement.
{"material": "amorphous Hf₄₇Zr₄₀Ti₁₃ oxide", "nominal_atomic_percent": {"Hf": 15.67, "O": 66.67, "Ti": 4.33, "Zr": 13.33}, "how_its_cells_were_made": "The learned potential PET-MAD-S 1.6 cooled 6 melts of about 100 atoms (starting temperature 3800 to 4400 K) at 84 to 97 K/ps, with its pressure corrected to DFT's, to 45% of their starting temperature, and then to 300 K in a few ps. VASP, in r²SCAN+rVV10 without spin, then relaxed each glass's atoms and volume at 0 K. Springs kept the hot anions from pairing. So fast a quench leaves more disorder than a real glass has, and the composition may really crystallise or unmix.", "cell": "Number 1 of 6. One cell's values scatter about the glass's.", "atoms_in_the_cell": {"Hf": 16, "O": 66, "Ti": 4, "Zr": 13}, "structure": {"method": "A learned potential's quench, last relaxed in r²SCAN+rVV10 by our DFT code.", "cubic_cell_side_angstrom": 10.501, "positions_angstrom": {"Hf": [[4.34, 0.09, 2.31], [3.5, 8.37, 0.0], [9.71, 2.94, 5.7], [7.3, 9.01, 7.92], [6.88, 9.05, 0.74], [9.8, 9.2, 5.98], [1.46, 0.71, 4.58], [2.09, 2.63, 8.55], [4.96, 0.54, 9.07], [5.07, 6.85, 6.3], [1.46, 0.76, 0.71], [7.26, 4.72, 2.62], [4.54, 6.04, 1.65], [6.83, 6.12, 9.65], [2.12, 8.04, 3.64], [9.85, 6.48, 2.79]], "O": [[10.19, 0.73, 5.74], [5.66, 3.5, 3.23], [5.64, 1.55, 1.41], [0.41, 4.93, 1.94], [8.24, 3.09, 1.71], [10.42, 9.75, 0.35], [3.28, 1.48, 10.14], [8.96, 7.57, 7.34], [3.36, 4.38, 1.67], [2.92, 4.34, 4.18], [0.69, 9.26, 4.51], [8.05, 7.9, 9.85], [1.04, 4.17, 9.53], [8.37, 4.79, 9.4], [3.27, 1.84, 4.84], [2.96, 7.28, 5.47], [6.3, 7.31, 8.0], [3.85, 9.37, 8.69], [4.76, 4.87, 5.82], [5.25, 8.66, 5.36], [4.92, 9.86, 0.45], [2.52, 10.13, 6.29], [5.57, 2.43, 5.99], [0.94, 0.99, 9.21], [5.88, 4.72, 0.66], [3.77, 1.59, 7.65], [5.72, 0.76, 4.08], [3.12, 6.34, 0.04], [8.27, 1.84, 7.15], [8.65, 5.2, 3.96], [5.89, 0.04, 7.16], [8.25, 10.37, 3.78], [1.07, 6.34, 4.07], [9.19, 7.67, 4.62], [2.67, 3.84, 6.99], [0.66, 0.52, 2.67], [2.65, 9.74, 1.25], [1.42, 6.34, 7.59], [3.02, 1.85, 2.1], [6.76, 10.11, 9.48], [0.0, 6.44, 10.07], [8.51, 5.65, 1.32], [0.59, 8.82, 7.43], [6.06, 6.36, 2.96], [8.24, 4.2, 6.73], [3.86, 6.84, 7.85], [8.27, 8.08, 2.26], [3.52, 7.61, 2.28], [8.99, 2.43, 9.52], [3.7, 3.8, 9.35], [3.16, 9.96, 3.87], [8.13, 0.11, 1.27], [5.54, 7.35, 0.29], [7.75, 9.47, 5.94], [0.33, 2.54, 7.38], [8.13, 2.39, 4.41], [0.71, 2.68, 4.27], [6.21, 4.78, 8.25], [0.53, 8.03, 2.26], [5.93, 9.22, 2.59], [0.63, 2.6, 1.05], [0.01, 4.82, 5.85], [6.93, 6.69, 5.45], [1.77, 8.14, 9.45], [6.05, 2.39, 8.92], [9.13, 10.01, 8.21]], "Ti": [[1.65, 5.95, 9.4], [4.48, 3.36, 4.6], [7.64, 3.37, 8.36], [9.78, 1.28, 8.37]], "Zr": [[7.23, 0.98, 5.56], [7.02, 8.31, 4.09], [10.19, 8.36, 9.3], [1.68, 3.51, 2.62], [4.3, 0.31, 5.77], [9.77, 4.14, 0.34], [9.71, 9.64, 2.34], [8.75, 6.04, 6.0], [4.4, 3.03, 0.64], [7.36, 1.48, 2.54], [4.71, 3.6, 7.56], [1.94, 5.38, 5.78], [2.52, 8.34, 7.42]]}}, "density": {"method": "The volume that VASP's r²SCAN+rVV10 gave after the learned potential's quench.", "known_error": "It was 4% from the measured density (root mean square) in 45 oxide glasses and dense films.", "g_per_cm3": 7.59}, "thermal_conductivity": {"method": "Calculated by the harmonic theory of Allen and Feldman, in r²SCAN+rVV10 without spin, by our plane-wave PAW DFT code. That relaxed the cell's atoms again at its volume, to 0.003 eV/Å, and found its force constants by perturbation theory, at 500 eV and Γ. They were interpolated to 4×4×4 wavevectors, with the long-ranged forces of the Born charges. A mode's diffusivity sums its couplings to the others by the heat flux, and we gave that sum's delta function a Gaussian's standard deviation of 1.2 meV, which is four spacings of the lower half of the modes. The modes have Bose–Einstein statistics, and the structure is frozen at every temperature. Anharmonicity, the long free paths of sound waves, any electrons' heat and a film's interfaces are left out.", "known_error": "It usually reads low, and it failed its check on films. For about 55 bulk oxide glasses at room temperature, it gave a median 0.8 of the measured value, and 0.65 to 1.1 for eight in ten. About a quarter of those were measured as diffusivities, which we multiplied by our own heat capacities. For 19 oxide and nitride films the median was 0.8 too, but that range was 0.5 to 1.6, and it predicted the changes between one laboratory's films no better than assuming none. In–Zn and In–Ga–Zn oxides read 0.45 to 0.75, and no oxide of Hf or Zr could be checked. Other temperatures are nearly unchecked, and the cold values can be much lower still, as Si₃N₄'s was at 100 K.", "at_300_k_w_per_m_k": 0.967, "along_x_y_and_z_at_300_k_w_per_m_k": [1.03, 0.957, 0.91], "by_temperature_w_per_m_k": {"100 K": 0.444, "150 K": 0.64, "200 K": 0.787, "250 K": 0.892, "300 K": 0.967, "400 K": 1.06, "500 K": 1.11, "600 K": 1.14}}, "dielectric_response": {"method": "Perturbation theory in r²SCAN+rVV10 by our DFT code, on a shifted 2×2×2 mesh, with the ions' part from the harmonic modes at Γ. One soft mode can dominate that part in a cell.", "known_error": "These weren't themselves checked against measurements. In 356 oxide cells both constants were a median 2% above those of a method in VASP, whose static constant erred by about 25% against measured oxides. That one was 1.6 to 1.8 times too high for five of nine films with much La or Zr, and only 0.4 to 0.6 of the four highest measured constants, those of Nb₂O₅, SrTa₂O₆, LaLuO₃ and a bismuth borate.", "electronic_dielectric_constant": 4.87, "static_dielectric_constant": 23.6, "mean_born_charges_e": {"Hf": 5.16, "O": -2.58, "Ti": 4.8, "Zr": 5.29}}, "run_times": ["r²SCAN+rVV10 relaxation, perturbation theory with a field and Allen–Feldman sums in our DFT code (99 atoms): 554 s on 16 vCPUs (AMD EPYC)."]}